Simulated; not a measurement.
{"formula": "Y(SeH)Se", "space_group": "Pmn2_1", "property": "refractive index and optical absorption", "method": {"name": "r²SCAN+rVV10 by independent particles, moved to HSE06's gap, without excitons, local fields, phonons or spin–orbit coupling", "program": "dft", "known_error": "In our tests on 54 crystals with direct gaps over 1.2 eV, it missed the refractive index measured below the gap by 3% on average, while Abbe numbers were about a quarter too high, and absorption near the edge was often only half the measured."}, "notes": ["Local fields would lower the index and the absorption most for light polarised perpendicular to its layers. In our tests on four layered semiconductors, that index less the one within the layers was 0.2 to 0.6 too high, so a large birefringence may be half the real one, and a small one many times too small or of the wrong sign.", "The onsets share the error of HSE06's gap. In our tests on 150 semiconductors to which it gave 1 to 4 eV, HSE06 missed the measured gap by 0.3 eV on average, and was up to about 1 eV too narrow in ionic ones.", "The remaining notes are on the crystal's structure and ground state.", "The gap in r²SCAN+rVV10 is typically 20 to 30% too narrow, by our tests."], "caution": "Some of these results are doubtful; see the notes after them.", "structure": {"cell": {"a": 4.153, "b": 8.252, "c": 5.63}, "sites": [["Y", "2a", 0, 0.1354, 0], ["H", "2a", 0, 0.5905, 0.2795], ["Se", "2a", 0, 0.11, 0.5013], ["Se", "2a", 0, 0.6247, 0.5362]], "relaxed_in": "r²SCAN+rVV10", "starting_structure": "a calculated one from the Alexandria database"}, "values": {"refractive_index_at_long_wavelengths": 2.3, "electronic_permittivity": 5.3, "refractive_index_at_589_nm": 2.45, "refractive_index_at_589_nm_by_polarisation": {"along a": 2.44, "along b": 2.32, "along c": 2.59}, "birefringence_at_long_wavelengths": 0.19, "birefringence_at_589_nm": 0.272, "abbe_number": null, "onset_of_direct_absorption_at_1_per_μm_eV": 3.19, "onset_above_band_gap_eV": 0.76, "onset_of_direct_absorption_at_10_per_μm_eV": 3.36, "direct_absorption_at_589_nm_per_μm": 0, "efficiency_of_an_ideal_solar_cell_0.5_μm_thick_by_direct_absorption_percent": 2.6}, "ground_state": {"method": "r²SCAN+rVV10", "program": "dft", "energy_above_hull_meV_per_atom": 37, "magnetic_order": "none"}, "notes_on_the_results": {"notes": ["Every transition is moved up by 0.50 eV, which makes the least direct gap 2.78 eV, as in HSE06. The band gap in HSE06 is 2.43 eV, and without phonons nothing is absorbed between the two.", "The transition across r²SCAN+rVV10's least direct gap, at Γ, is forbidden or nearly so: its Kane energy 2|p|²/m is under 0.01 eV. The first transition at that point whose mean Kane energy is 1 eV or more lies 0.60 eV higher.", "Direct absorption that is under 1 per μm, but can still matter in a thick piece, begins at the least direct gap of 2.78 eV.", "Some polarisation reaches 1 per μm at 3.13 eV, and at 3.50 eV all of them do, a spread of 0.37 eV. By axis, it is first reached at 3.46 eV along a, 3.50 eV along b and 3.13 eV along c.", "Up to 10 eV, the mean ε₂, smoothed by 0.1 eV, has peaks of 6.3 at 4.0 eV and 6.6 at 5.6 eV.", "The mean index rises by 0.1376 from 656 to 486 nm, for an Abbe number of 10.6, which doesn't count, since with phonons the crystal would absorb some of that light across its indirect gap.", "Sunlight (AM1.5G) offers 7.1 mA/cm² above the band gap of 2.43 eV, of which a film 500 nm thick on a mirror, with no reflection at its front, absorbs 1.3 by direct transitions. With only the radiative loss of a perfect absorber with that gap, a film's efficiency would be 2.6%. With so indirect a gap a real film also absorbs with a phonon's help, as silicon does, and could be far more efficient.", "Spin–orbit coupling, which is left out, narrows the least direct gap by 0.15 eV, and may move the onsets by as much."]}, "run_times": {"this_property": ["HSE06 single point with band energies (8 atoms, 64 k-points, bands at 2 k-points): 19 s on 16 vCPUs (AMD EPYC).", "r²SCAN+rVV10 single point with independent-particle optics (8 atoms, 96 k-points, 48-point k-mesh for the optics, 90 bands, k·p interpolation between the k-points): 2.0 min on 4 vCPUs (Intel Xeon).", "r²SCAN+rVV10 single point with independent-particle optics (8 atoms, 96 k-points, 1 k-point for the optics, 25 empty bands): 41 s on 4 vCPUs (Intel Xeon).", "Together these used 16 vCPU-minutes."]}}